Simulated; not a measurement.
{"formula": "Mg2Ti3O8", "space_group": "C2/m", "property": "lattice thermal conductivity", "of": {"temperature_K": 300}, "method": {"name": "the phonons' Boltzmann equation by relaxation times, with three-phonon and isotope scattering, and wave-like tunnelling between branches, on forces from r²SCAN", "program": "The DFT code and phono3py 4.13, with our own scripts for the force constants", "known_error": "In our tests near 300 K, some in PBEsol, crystals that were too anharmonic for this method or had imaginary modes came out at 0.3 to 4 times the measured value."}, "notes": ["The crystal is taken as perfectly ordered, and any mixing of its elements on one kind of site, as in a solid solution, would usually lower the conductivity, and greatly if their masses differ widely.", "An element's sites are numbered in the order in which the structure lists them.", "Wavevectors q are in the reciprocal axes of the conventional cell.", "The remaining notes are on the crystal's structure and ground state.", "The gap in r²SCAN is typically 20 to 30% too narrow, by our tests."], "caution": "Some of these results are doubtful; see the notes after them.", "values": {"conductivity_W_per_m_K": null}, "structure": {"cell": {"a": 10.329, "b": 5.924, "c": 4.931, "beta": 110.89}, "sites": [["Mg", "4i", 0.2763, 0, 0.8487], ["Ti", "2a", 0, 0, 0], ["Ti", "4h", 0, 0.267, 0.5], ["O", "4i", 0.1077, 0, 0.4168], ["O", "4i", 0.3946, 0, 0.5806], ["O", "8j", 0.1152, 0.2255, 0.9042]], "relaxed_in": "r²SCAN", "starting_structure": "a calculated one from the Alexandria database"}, "ground_state": {"method": "r²SCAN", "program": "dft", "energy_above_hull_meV_per_atom": 62, "magnetic_order": "none"}, "notes_on_the_results": {"notes": ["The conductivity isn't settled, since the fitted force constants give imaginary phonons, among them one of 20i cm⁻¹ at the zone-boundary point q = (1, 0, 0) (in the Brillouin zone of C2/m), moving the atoms mostly along c, with 48% of its kinetic energy on Ti (30% on Ti2 and 18% on Ti1) and 44% on O (21% on O3 and 12% on O2), so the crystal may be unstable at 0 K in this method, though the error from the fit or the k-points can be as large in a soft mode.", "With the imaginary modes simply left out, phono3py gives 3.5 W/(m K) at 300 K, as a mean over directions, with principal values from 2.8 to 4.2. That is by relaxation times and tunnelling, and without four-phonon scattering. It may be far off, and counts as no value. In our test in DFT, five real crystals with modes of up to 110i cm⁻¹ came out at 0.3 to 1.9 times their measured conductivities.", "In its harmonic spectrum, by frozen waves, a mode at Γ or on the zone's boundary is too soft, beside the calculation's noise, to be sure of its frequency or that it's real.", "The remaining notes are on the crystal's structure and ground state.", "Another structure of this formula, one from the Materials Project in space group P6_3mc, lies 14 meV per atom below the crystal."]}, "run_times": {"this_property": ["Drawing of randomly displaced supercells: 2 s on 4 vCPUs (Intel Xeon).", "r²SCAN single point, 72 runs: from 8 s (39 atoms, 4 k-points) to 29 s (52 atoms, 2×2×2 k-mesh) on 4 vCPUs (AMD EPYC), summing to 24 min.", "r²SCAN single point, 40 runs: from 7 s (65 atoms, 6 k-points) to 15 s (65 atoms, 12 k-points) on 16 vCPUs (AMD EPYC), summing to 7.1 min.", "r²SCAN DFPT permittivity and Born charges with their ground state (13 atoms, 72 k-points, further k-points of its own for the field's response): 10 s on 16 vCPUs (AMD EPYC).", "phono3py, harmonic phonons, after a fit of force constants to given forces (13 atoms, 630 q-points): 75 s on 16 vCPUs (Intel Xeon).", "phono3py, phonon Boltzmann transport by relaxation times with three-phonon scattering, after a fit of force constants to given forces (13 atoms, 630 q-points): 5.0 min on 16 vCPUs (AMD EPYC).", "Together these used 5.2 vCPU-hours."]}}